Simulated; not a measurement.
{"formula": "CaPdPtGa2", "space_group": "P4/nmm", "property": "plasma frequency and Fermi velocity", "method": {"name": "r²SCAN", "program": "The DFT code and BoltzTraP2 26.3.1", "known_error": "In our tests on 28 metals, its plasma frequencies missed the measured ones by 13% in the median and were mostly too high, most of all in the magnets Fe and FeSn, at 1.7 and 2.6 times the measured."}, "notes": ["BoltzTraP2 interpolated the bands from 702 irreducible k-points. The sums over the Fermi surface are at 300 K, without spin–orbit coupling. The plasma frequency is Drude's, unscreened. All electrons are taken to have one mean free path λ, which isn't calculated. Correlations that make electrons heavier are left out."], "values": {"plasma_frequency_eV": 4.2, "rms_fermi_velocity_1e5_m_per_s": 4.72, "resistivity_times_mean_free_path_1e-16_ohm_m2": 14.9, "lowest_plasma_frequency_eV": 3.65, "highest_plasma_frequency_eV": 4.44, "resistivity_times_mean_free_path_along_best_axis_1e-16_ohm_m2": 12.6, "resistivity_times_mean_free_path_along_worst_axis_1e-16_ohm_m2": 23.2}, "structure": {"origin_choice": 2, "cell": {"a": 4.209, "c": 10.561}, "sites": [["Ca", "2c", 0.25, 0.25, 0.2539], ["Pd", "2a", 0.75, 0.25, 0], ["Pt", "2c", 0.25, 0.25, 0.6358], ["Ga", "2b", 0.75, 0.25, 0.5], ["Ga", "2c", 0.25, 0.25, 0.8699]], "relaxed_in": "r²SCAN", "starting_structure": "a calculated one from the Open Quantum Materials Database"}, "ground_state": {"method": "r²SCAN", "program": "dft", "energy_above_hull_meV_per_atom": 0, "magnetic_order": "none"}, "notes_on_the_results": {"notes": ["The plasma frequency is 4.44 eV in the ab plane and 3.65 along c, with a root mean square of 4.20. On their own k-mesh, these sums have 0.57 states per eV and atom at the Fermi level.", "The resistivity times λ is 12.6 × 10⁻¹⁶ Ω m² in the ab plane and 23.2 along c, with a harmonic mean of 14.9."]}, "run_times": {"this_property": ["r²SCAN single point with band energies (10 atoms, 256 k-points, bands at 50 k-points): 19 s on 4 vCPUs (AMD EPYC).", "r²SCAN single point with band energies, 6 runs (10 atoms, 256 k-points): from 11 s (bands at 126 k-points) to 25 s (bands at 702 k-points) on 16 vCPUs (AMD EPYC), summing to 99 s.", "BoltzTraP2, band interpolation and Boltzmann transport, 4 runs (10 atoms, 10 bands): from 5 s (50 irreducible k-points) to 11 s (702 irreducible k-points) on 4 vCPUs (AMD EPYC), summing to 30 s.", "Together these used 30 vCPU-minutes."]}}